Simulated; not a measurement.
{"formula": "Rb3Np2S7", "space_group": "Cmmm", "property": "orbital make-up of the electronic states", "method": {"name": "r²SCAN+rVV10, with Löwdin's projections of the states", "program": "our DFT code", "known_error": "In our tests on 61 crystals, our DFT code and VASP agreed within 0.05 eV on a centre and 1 point on a share nine times in ten, but another choice of orbitals often changes a share by 10 to 60% of itself, and typically moves a centre by 0.1 eV, or by 0.3 for an early metal's d and 0.7 for a metal's p."}, "notes": ["Our DFT code projects the states on free atoms' orbitals, made orthogonal by Löwdin's method, and our own script averages over energy, so counts and shares are approximate.", "A shell's centre is the mean energy of the middle 80% of its filled states, over all its element's atoms, and its marks are the means around their 10% and 90% points. Its count includes its share of the bonds, so a formally empty shell has one too.", "Energies are from the Fermi level, and states are counted down to −12 eV, or −17 for Rb 4p, Np 6d and S 3p. A shell may have gaps between its marks, so its centre is a mean and needn't be a level. Weight in a distant band can pull a mark far out, and the centre too.", "In reality the 5f states of Np are much changed by spin–orbit coupling and by correlation, which are left out, so their figures are only a rough guide.", "Densities of states are of both spins, and are converged to about 5%, except beside narrow peaks and in dips. Those at the Fermi level are averaged over about 0.1 eV, so beside a steep edge they take in its tail.", "The empty d shell of Rb isn't projected on, though those of Ca, Sr and Ba are. So the other atoms' figures take in part of that weight, and can read up to about a fifth higher than they would beside one of those three.", "The rest of the states lies in shells that aren't named, such as most elements' outer s, or in no orbital, as between the atoms. Most metals' empty p shells aren't projected on, so their neighbours' counts and shares take in part of that weight.", "The d shell of Np is wide enough to take in part of the neighbours' states, so its weight in the filled states and at the Fermi level can be too high.", "These states are calculated without spin–orbit coupling, which would split Rb 4p.", "The remaining notes are on the crystal's structure and ground state.", "A partly filled 5f shell has several states in r²SCAN, and a calculation can end in one that is up to 0.1 eV per atom above the lowest, with another gap and another ranking of the magnetic orders.", "The ground state's moments on neptunium are the spins alone, without the orbital moments that spin–orbit coupling brings. The real moments on neptunium, and their order, may be quite different, or they may vanish.", "r²SCAN puts the filled 5f levels of neptunium too high and the empty ones too low, which can close a gap.", "r²SCAN+rVV10 can give a metal moments that are too large, or that the real one lacks, and can choose the wrong order."], "values": {"filled_shells": {"Rb 4p": {"electrons_per_atom": 6.0, "centre_eV": -10.53, "lower_mark_eV": -10.9, "upper_mark_eV": -10.3}, "Np 6d": {"electrons_per_atom": 2.8, "centre_eV": null, "lower_mark_eV": null, "upper_mark_eV": -2.1}, "Np 5f": {"electrons_per_atom": 3.9, "centre_eV": -1.55, "lower_mark_eV": -2.6, "upper_mark_eV": -0.7}, "S 3p": {"electrons_per_atom": 4.5, "centre_eV": -2.17, "lower_mark_eV": -3.6, "upper_mark_eV": -0.9}}, "states_at_the_fermi_level_per_eV_per_atom": 0.16, "mean_states_per_eV_per_atom_in_ranges_from_the_fermi_level": {"−1.5 to 0 eV": 0.7, "−0.3 to 0 eV": 0.29, "0 to 0.3 eV": 0.17, "0 to 1.5 eV": 0.83}, "shares_at_the_fermi_level_percent": {"Np 5f": 62, "S 3p": 30, "Np 6d": 3, "the rest": 5}, "states_at_the_fermi_level_per_eV_per_atom_of_its_element": {"Np 6d": 0.025, "Np 5f": 0.58, "S 3p": 0.08}}, "structure": {"cell": {"a": 5.188, "b": 25.1, "c": 5.151}, "sites": [["Rb", "2a", 0, 0, 0], ["Rb", "4i", 0, 0.1918, 0], ["Np", "4j", 0, 0.3973, 0.5], ["S", "2c", 0.5, 0, 0.5], ["S", "4i", 0, 0.3995, 0], ["S", "4j", 0, 0.1005, 0.5], ["S", "4j", 0, 0.3, 0.5]], "relaxed_in": "r²SCAN+rVV10", "starting_structure": "a calculated one from the Alexandria database"}, "ground_state": {"method": "r²SCAN+rVV10", "program": "our DFT code", "energy_above_hull_meV_per_atom": 133, "magnetic_order": "antiferromagnetic"}, "notes_on_the_results": {"notes": ["Part of Np 6d lies far down, among the s bands, which pull its lower mark down to −12.2 eV, and can pull its centre too, which comes out at −4.80 eV, so neither is given as a value.", "Within 1.5 eV of the Fermi level the density of states, per eV and atom and averaged over about 0.1 eV, is highest (1.80) at −1.20 eV. It stays above half of that from −2.93 to −1.02 eV, which reaches beyond those 1.5 eV. Within 1.5 eV of the Fermi level it is lowest (0.13) at +0.10 eV.", "The remaining notes are on the crystal's structure and ground state.", "Spin–orbit coupling takes the ground state's density of states at the Fermi level from 0.16 to 0.22 per eV per atom."]}, "run_times": {"this_property": ["Our DFT code, r²SCAN+rVV10 single point with density of states (12 atoms, 7×7×7 k-mesh, 13×13×13 k-mesh for the density of states, spin-polarised): 7.5 min on 16 vCPUs (Intel Xeon)."]}}